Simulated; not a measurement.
{"formula": "PbMgNpO6", "space_group": "P-31c", "property": "relaxed structure and formation energy", "method": {"name": "r²SCAN", "program": "dft", "known_error": "On compounds of Pa to Cm in our tests, with or without rVV10, it missed over 50 measured formation enthalpies by 0.07 to 0.08 eV per atom and 147 volumes by 2.2% on average."}, "notes": ["A learned potential took the relaxation's first steps, and DFT finished it. No distortion of lower symmetry was looked for, except any that an order of spins or orbitals brings, so the crystal may be unstable against one.", "The values with spin–orbit coupling rest on a further run, with no atom moved and the spins started along c. All the others leave it out. With Pa to Cm we haven't tested the coupling's effect on the formation energy against measurement, and it can differ much between functionals and between programs.", "The hull is built from a list of measured and predicted phases of these elements, in the same method. Most of those were relaxed by a learned potential and then loosely by DFT, which in a few left the potential's cell as it was.", "In our tests the cohesive energies of Th to Cm missed by up to 1 eV per atom.", "Without spin–orbit coupling, which lowers free atoms of Tl, Pb, Bi and Po, the cohesive energy is too high.", "The formation energy is relative to fcc Pb, hcp Mg, α-Np and O₂ molecules.", "Our list of phases has no other structure of this formula, so none was compared.", "A partly filled 5f shell has several states in r²SCAN, and a calculation can end in one that is up to 0.1 eV per atom above the lowest, with another gap and another ranking of the magnetic orders.", "The moments on neptunium are the spins alone, without the orbital moment, which opposes the spin and is usually as large or larger. The real moments on neptunium, and their order, may be quite different, or they may vanish.", "Neptunium has no stable isotope, so this crystal is radioactive.", "r²SCAN can choose the wrong magnetic order, or give one to a crystal that really has none."], "caution": "Some of these results are doubtful; see the notes after them.", "values": {"formation_energy_eV_per_atom": -2.281, "energy_above_hull_meV_per_atom": 66, "cohesive_energy_eV_per_atom": 5.16, "band_gap_eV": 1.04, "gap_is_direct": false, "least_direct_gap_eV": 1.1, "density_g_per_cm3": 8.14, "volume_Å3_per_atom": 12.79, "magnetic_order": "antiferromagnetic", "kind_of_order_is_decided_in_this_method": false, "net_moment_μB_per_formula_unit": 0.0, "formation_energy_with_spin_orbit_eV_per_atom": -2.286, "band_gap_with_spin_orbit_eV": 0.96, "dimensions_of_bonding": 3, "is_polar": false, "nearest_neighbours_Å": {"Np–O": 2.06, "Mg–O": 2.09, "Pb–O": 2.2}, "neighbours": {"Pb": "6 O at 2.20 Å [PbO₆ octahedron]", "Mg": "6 O at 2.09 Å [MgO₆ octahedron, angles 83 to 95°]", "Np": "6 O at 2.06 Å [NpO₆ octahedron, angles 85 to 94°]", "O": "1 Np at 2.06 Å, 1 Mg at 2.09 Å and 1 Pb at 2.20 Å"}, "shortest_distances_of_other_pairs_Å": {"Mg–Np": 3.08, "Pb–Mg": 3.86, "Pb–Np": 3.86}, "lowest_mixture_of_other_formulas": [{"formula": "MgNpO4", "space_group": "Cmmm", "share_of_atoms": 0.333, "formation_energy_eV_per_atom": -3.034, "structure_is_by_analogy": true}, {"formula": "PbNpO4", "space_group": "Pbcm", "share_of_atoms": 0.333, "formation_energy_eV_per_atom": -2.509, "structure_is_by_analogy": true}, {"formula": "PbMgO3", "space_group": "R3c", "share_of_atoms": 0.278, "formation_energy_eV_per_atom": -1.792, "structure_is_from": "Alexandria"}, {"formula": "O2", "space_group": "C2/m", "share_of_atoms": 0.056, "formation_energy_eV_per_atom": -0.028, "structure_is_from": "the Materials Project"}], "energy_above_that_mixture_meV_per_atom": 66}, "structure": {"cell": {"a": 5.343, "c": 9.314}, "sites": [["Pb", "2b", 0, 0, 0], ["Mg", "2c", "1/3", "2/3", 0.25], ["Np", "2d", "2/3", "1/3", 0.25], ["O", "12i", 0.0043, 0.3435, 0.6324]], "relaxed_in": "r²SCAN", "before_relaxation": {"source": "a calculated one from the Alexandria database", "space_group": "P-31c", "cell": {"a": 5.469, "c": 9.849}, "sites": [["Pb", "2b", 0, 0, 0], ["Mg", "2c", "1/3", "2/3", 0.25], ["Np", "2d", "2/3", "1/3", 0.25], ["O", "12i", 0.0116, 0.3649, 0.6397]]}}, "notes_on_the_results": {"notes": ["The lowest orders that were compared lie within 1 meV per magnetic atom of each other, so in this method the crystal would order only below about 10 K, if at all, unless other pairs of spins couple more strongly.", "Through its 6 O, Pb shares corners with 6 Mg and 6 Np. Through its 6 O, Mg shares edges with 3 Np, and corners with 6 Pb. Through its 6 O, Np shares edges with 3 Mg, and corners with 6 Pb.", "The magnetic order is undecided, since the lowest states are too close to rank with confidence.", "The band gap is indirect, from a point near k = (0.32, 0.32, 0) to Γ. The least direct gap lies at Γ. r²SCAN puts the filled 5f levels of neptunium too high and the empty ones too low, so the real gap may be much wider than r²SCAN's, as it was by 1.5 to 2 eV in our tests of three dioxides. Here k is in the reciprocal axes of the conventional cell.", "Spin–orbit coupling changes the gap by at most a third, and on average narrows the direct gaps by under a third of the least one, so the bands are taken not to be inverted by it."]}, "run_times": {"relaxation_and_ground_state": ["The learned potential PET-OMat, first guess at the structure, which DFT may not use (18 atoms): 10 s on 4 vCPUs (AMD EPYC).", "r²SCAN single point, 4 runs (18 atoms): from 33 s (144 k-points, light settings) to 2.4 min (144 k-points, spin-polarised, light settings) on 4 vCPUs (Intel Xeon), summing to 5.7 min.", "r²SCAN single point, 25 runs: from 13 s (18 atoms, 144 k-points, spin-polarised, light settings) to 8.0 min (36 atoms, 72 k-points, spin-polarised, light settings) on 16 vCPUs, summing to 38 min.", "r²SCAN relaxation, 5 runs: from 60 s (18 atoms, 196 k-points, 6 steps) to 8.3 min (36 atoms, 80 k-points, spin-polarised, 8 steps) on 16 vCPUs (Intel Xeon), summing to 16 min.", "r²SCAN single point with band energies, 2 runs (18 atoms, 196 k-points, spin-polarised): 49 s (bands at 15 k-points) and 79 s (bands at 52 k-points) on 16 vCPUs (Intel Xeon).", "r²SCAN single point with band energies (18 atoms, 48 k-points, bands at 11 k-points, spin-polarised): 72 s on 4 vCPUs (Intel Xeon).", "r²SCAN+SOC single point with band energies, 2 runs (18 atoms, 48 k-points): 49 s (bands at 11 k-points) and 15 min (with a search for the band edges over many further k-points) on 16 vCPUs.", "Together these used 20 vCPU-hours."]}}